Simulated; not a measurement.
{"property": "XPS core-level shifts at a defect", "host": "tetragonal SrTiO₃", "formula": "SrTiO3", "space_group": "I4/mcm", "defect": "Nb on a site of Ti", "symbol": "Nb_Ti(+1)", "charge": 1, "series": ["Core-level shifts of the host's atoms around a guest on a site of Ti in tetragonal SrTiO₃"], "method": "Every value is calculated by DFT, and not measured, in the plane-wave PAW program VASP 6.6.1. The cell has 130 sites, on a lattice from r²SCAN in our DFT code, with one mean-value k-point, a cutoff of 410 eV and the PAW files Nb_sv, O, Sr_sv and Ti_sv. The start is the lowest state of this charge in an earlier search of many sites, shapes and spins, in r²SCAN and HSE06. Its relaxation is in the meta-GGA r²SCAN, as a closed shell. That state's bonds, charges and core levels are used to choose at most three atoms, within 5.5 Å of the defect. On that structure, r²SCAN, the screened hybrid HSE06 and the GGA PBEsol give each one's binding energy as the difference of two total energies (ΔSCF), without and with a whole core hole. Its electron leaves the cell, the valence electrons relax, and the atoms and the other core electrons are held. The hole has no spin, and there is no spin–orbit coupling. Such an energy holds a constant of the PAW file, so only its shift is given, from a reference in the same supercell. Our own code aligns each cell with the perfect one by its far atoms' core levels, and takes out the potential of a charged defect's images, as Kumagai and Oba's point charges (Phys. Rev. B 89, 195205) in the crystal's calculated static permittivity. Bader charges are from critic2, with the smooth valence density summed in the whole density's basins, so they can differ from all-electron ones. The warm-ups start from neutral atoms' density, which in a charged cell draws a harmless warning from VASP's mixer (BRMIX).", "definitions": "A positive shift is to a higher binding energy. It's that between two peaks of one sample, with one Fermi level, in the limit of few defects. A defect that moves the Fermi level also moves all the peaks together, which isn't counted. A charged defect's own potential is counted, with no screening by free carriers or by a nearby defect of the other sign. The initial-state part is from the Kohn–Sham core level in the ground state, and the screening part is the rest, which is negative where the electrons screen the hole better than at the reference. The final state is the one that an SCF with a closed shell reached, and there are no satellites, widths or intensities. Few atoms lie beside a dilute defect, so a shift doesn't show that its peak could be seen. A small v is a vacancy.", "lab_check": "This method missed its lab check, whose mark was a mean miss of 25%. On 36 shifts of a host's atom with one or two known bonds changed, r²SCAN's mean miss was 0.63 eV, or 56% of the measured shifts' mean size (59% in HSE06 and 52% in PBEsol). Of the 34 that were measured at 0.3 eV or more, it gave 33 the right sign and 1 almost no shift, but it gave the smaller shift of Si–H in silicon the wrong sign. All are lines of O, C, Si, Ge or As, so no metal's line was checked, and none was measured at a lone defect in a bulk crystal. They are of the same bond at a surface, at an interface or in a film, where its strain, screening and charge differ. Our shift was too large in 13 of the 14 where our defect was charged (mostly O–H), and too small in 15 of the 22 where it was neutral. On 6 shifts between two forms of a guest, mostly in heavily doped or implanted samples, r²SCAN's mean miss was 2.55 eV (89%), with every sign right. Most of that miss is from two shifts in SiO₂ between forms of opposite charge, which it made about 2.5 times too large.", "known_error": "In our tests in r²SCAN, a cell about twice as large moved 35 shifts at 16 charged defects by a mean 0.02 eV (1.5% of their mean size) and at most 0.08, and 12 shifts at 6 neutral ones by a mean 0.04 eV (6%) and at most 0.15, at a deep defect in silicon. A cutoff of 600 eV with harder PAW files for the light elements moved 20 shifts by a mean 0.01 eV (0.7%). Like atoms' core levels in the perfect cells differ by up to 0.04 eV, and mostly by under 0.01, so a shift of under 0.1 eV means little. Searching 61 defects again, with three times the random moves, found a lower state at 7 of their 183 stable charges (4%).", "notes": ["Nb's own line isn't given, as this defect is the reference for Nb's other forms in this crystal."], "lines": [{"line": "O 1s", "atom": "O2", "which": "the O whose bonds the defect changes most, or one of several such, which is on or near a site of its own, 2.0 Å from the nearest part of the defect", "neighbours_in_r²SCAN": "1 Nb at 1.96 Å, 1 Ti at 2.01 Å and 4 Sr at 2.67 to 2.94 Å", "Bader_charge_in_r²SCAN_e": -1.3, "against": "the line of O on the same kind of site in the perfect crystal", "shift_eV": {"r²SCAN": 0.32, "HSE06": 0.34, "PBEsol": 0.29}, "shift_from_the_mean_line_of_all_its_sites_eV": {"r²SCAN": 0.32, "HSE06": 0.33, "PBEsol": 0.29}, "agreement_between_methods": "The three methods agree on the sign. They span 0.05 eV, or 16% of their mean size.", "parts_in_r²SCAN_eV": {"initial_state": 0.26, "screening": 0.06}, "alignment_and_images_included_in_r²SCAN_eV": 0.07, "reference_sites_in_r²SCAN": [{"is_this_atom's": true, "share": 0.67, "neighbours": "2 Ti at 1.96 Å and 4 Sr at 2.67 to 2.85 Å", "Bader_charge_e": -1.31, "shift_from_the_mean_eV": 0.0}, {"share": 0.33, "neighbours": "2 Ti at 1.96 Å and 4 Sr at 2.76 Å", "Bader_charge_e": -1.31, "shift_from_the_mean_eV": 0.01}]}, {"line": "Sr 3d", "atom": "Sr15", "which": "of the Sr at and around the defect, the one with the largest initial-state shift, which is on or near a site of its own, 3.4 Å from the nearest part of the defect", "neighbours_in_r²SCAN": "12 O at 2.65 to 2.88 Å", "Bader_charge_in_r²SCAN_e": 1.63, "against": "the line of Sr in the perfect crystal", "shift_eV": {"r²SCAN": 0.05, "HSE06": 0.06, "PBEsol": 0.04}, "agreement_between_methods": "The three methods agree that it's within 0.1 eV of zero. They span 0.02 eV.", "parts_in_r²SCAN_eV": {"initial_state": 0.04, "screening": 0.01}, "alignment_and_images_included_in_r²SCAN_eV": 0.07, "reference_sites_in_r²SCAN": [{"neighbours": "12 O at 2.67 to 2.85 Å", "Bader_charge_e": 1.63}]}], "structure_in_r²SCAN": {"shape": "One Nb lies on a 6-fold site of Ti, with 6 O at 1.96 to 1.98 Å.", "largest_force_eV_per_Å": 0.03, "triplet_above_the_closed_shell_at_this_structure_and_k_point_eV": 2.57, "nearest_and_most_shifted_atoms": {"columns": "atom, x, y and z (Å from the defect's middle), Bader charge (e), and initial-state shift (eV; O 1s, Sr 3d and Ti 2p) from its own site in the perfect crystal, or for one of the defect's own atoms from its reference", "rows": ["Nb1 0.000 0.000 0.000 +2.79 –", "O2 1.299 1.460 -0.073 -1.30 +0.26", "O3 -0.038 -0.107 -1.953 -1.31 +0.25", "O4 1.450 -1.316 0.070 -1.30 +0.26", "O5 -1.479 1.303 -0.039 -1.31 +0.24", "O6 -1.323 -1.462 0.110 -1.31 +0.23", "O7 0.010 0.103 1.978 -1.31 +0.21", "Sr8 -2.791 0.000 1.980 +1.63 +0.04", "Sr9 0.007 2.802 1.978 +1.63 +0.03", "Sr10 0.009 -2.801 1.982 +1.63 +0.03", "Sr11 -2.791 0.003 -1.996 +1.63 +0.03", "Sr12 2.803 -0.001 1.983 +1.63 +0.04", "Sr13 0.007 -2.799 -1.990 +1.63 +0.03", "Sr14 0.005 2.801 -1.992 +1.63 +0.03", "Sr15 2.802 0.003 -1.989 +1.63 +0.04", "Ti16 -2.779 -2.797 -0.013 +2.30 +0.02", "O17 4.059 1.312 -0.024 -1.30 +0.05", "O18 -4.079 -1.316 0.053 -1.30 +0.05"]}, "primitive_cell_Å": ["-5.5178 0.0000 0.0000", "0.0000 -5.5178 0.0000", "2.7589 2.7589 3.9129"], "supercell_matrix": [[-2, 1, 0], [-1, -1, 1], [2, 1, 3]], "nearest_image_Å": 12.3}, "run_times": ["r²SCAN relaxation in VASP, with core levels and a triplet's single point (130 atoms): 1,062 s on 16 vCPUs (Intel Xeon).", "r²SCAN relaxation of the perfect cell in VASP, with core levels and Bader charges (130 atoms): 259 s on 16 vCPUs (AMD EPYC).", "r²SCAN single point in VASP, and its Bader charges in critic2, 2 runs (130 atoms): 321 to 336 s each on 16 vCPUs (AMD EPYC).", "r²SCAN single points without a core hole and with each, in VASP, from a semilocal warm-up, 3 runs (130 atoms): 279 to 658 s each on 16 vCPUs (AMD EPYC).", "HSE06 single point without a core hole, in VASP, from a semilocal warm-up, 2 runs (130 atoms): 1,123 to 1,361 s each on 16 vCPUs (AMD EPYC).", "HSE06 single point with a core hole, in VASP, from a semilocal warm-up, 5 runs (130 atoms): 908 to 1,293 s each on 16 vCPUs (AMD EPYC, Intel Xeon).", "PBEsol single points without a core hole and with each, in VASP, from a semilocal warm-up, 3 runs (130 atoms): 173 to 331 s each on 16 vCPUs (AMD EPYC, Intel Xeon).", "PBEsol single point without a core hole, in VASP, from a semilocal warm-up (130 atoms): 203 s on 16 vCPUs (AMD EPYC)."]}